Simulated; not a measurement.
{"formula": "YInTe2", "space_group": "P3m1", "property": "electric field gradients and quadrupole couplings", "method": {"name": "r²SCAN+rVV10", "program": "dft", "known_error": "In our tests on 74 crystals, 83 quadrupole couplings of various elements lay typically 10% from the measured ones, and within 25% four times in five, though small ones can be far off."}, "notes": ["The gradients are for atoms at rest. Vzz is the tensor's principal value of largest size. A coupling is the size of eQVzz/h, for the isotope's tabulated quadrupole moment Q (Stone, IAEA, INDC(NDS)-0833, 2021). A site's number counts its element's sites in the structure's order.", "Spin–orbit coupling is left out, which can move the gradients at and beside In and Te. In our tests it moved some heavy elements' by next to nothing, and Bi's in Bi₂Se₃ by over half.", "The remaining notes are on the crystal's structure and ground state.", "Without spin–orbit coupling, a narrow gap in r²SCAN+rVV10 of a compound of Sb, Te, Hg or Tl can be too wide as well as too narrow.", "With spin–orbit coupling a gap in r²SCAN+rVV10 is usually too narrow, so it needn't be nearer the real one than the gap without."], "values": {"sites": {"Y": {"Vzz_1e21_V_per_m2": 0.189, "asymmetry": 0.0}, "In": {"Vzz_1e21_V_per_m2": -5.23, "asymmetry": 0.0, "Vzz_axis": "along c (towards a neighbouring Te)", "isotope": "115In", "quadrupole_coupling_size_MHz": 97.7, "highest_NQR_line_MHz": 16.3}, "Te1": {"Vzz_1e21_V_per_m2": 7.38, "asymmetry": 0.0}, "Te2": {"Vzz_1e21_V_per_m2": 3.34, "asymmetry": 0.0}}}, "structure": {"cell": {"a": 4.362, "c": 9.037}, "sites": [["Y", "1a", 0, 0, 0], ["In", "1b", "1/3", "2/3", 0.4353], ["Te", "1b", "1/3", "2/3", 0.8174], ["Te", "1c", "2/3", "1/3", 0.211]], "relaxed_in": "r²SCAN+rVV10", "starting_structure": "a calculated one from the Alexandria database"}, "ground_state": {"method": "r²SCAN+rVV10", "program": "dft", "energy_above_hull_meV_per_atom": 120, "magnetic_order": "none"}, "notes_on_the_results": {"notes": ["By Löwdin's projections, In's p orbital along the axis of Vzz holds 0.44 electrons, and the two across it 0.30 each on average. These counts move charge from anions to cations, so they compare only between sites with like neighbours, and to about 0.03 electron. In our tests an imbalance of under 0.2 electron followed the gradient poorly.", "The remaining notes are on the crystal's structure and ground state.", "Another structure of this formula, one built by analogy with a form of TlYTe₂, in space group R-3m, lies 102 meV per atom below the crystal."]}, "run_times": {"this_property": ["r²SCAN+rVV10 single point with electric field gradients (4 atoms, 300 k-points): 18 s on 4 vCPUs (Intel Xeon).", "r²SCAN+rVV10 single point (4 atoms, 300 k-points): 22 s on 4 vCPUs (Intel Xeon).", "Together these used 2.7 vCPU-minutes."]}}